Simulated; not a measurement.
{"property": "binding energies and charge levels of a defect pair", "host": "α-quartz SiO₂", "formula": "SiO2", "space_group": "P3_221", "defect": "As on a site of Si next to B on a site of Si", "symbol": "As_Si–B_Si", "method": "The defects' values and the gaps are calculated by DFT, and not measured. The main ones are the hybrid HSE06's, with PBE0's and r²SCAN's beside them where those were obtained. The program is the DFT code, a plane-wave PAW code, at 420 eV, with one mean-value k-point in each supercell. In every functional the cell is held at r²SCAN's lattice, and the host's sites and the distances between them are r²SCAN's. At each charge r²SCAN relaxed many starts in the small cell (sites, bonds made or broken, spins and random moves), and the best of those in the main cell. HSE06 then relaxed the best few at the charges that might be stable, with further starts where a carrier might settle on one atom. PBE0, whose gap is wider, relaxed HSE06's lowest states again. Charged cells have Kumagai and Oba's correction (Phys. Rev. B 89, 195205), by our own code, with the static permittivity. Band edges are the perfect crystal's in the same functional, a hybrid's from a coarse mesh plus r²SCAN's change to a fine one, and they aren't shifted to the measured gap. As a check of the size, r²SCAN's lowest structures were relaxed again in the large cell. There is no spin–orbit coupling, dispersion term or vibrational energy. Each run's spin is collinear and fixed. Open shells with no net spin were tried only on dangling bonds in a covalent crystal, or where some moments had turned over by themselves. Holes on separate anions were mostly tried only with parallel spins, so their net spin is undecided.", "known_error": "Against 60 measured levels of pairs, most of them in Si and none a deep one in an oxide, this method's HSE06 missed by 0.09 eV on average and by at most 0.42, so close levels or spins may be in the wrong order, and 14 of the 60 came out metastable or at or beyond a band's edge. Against 18 measured binding energies HSE06 missed by 0.21 eV on average and by at most 0.74, nearly always binding too strongly. Other functionals' values weren't checked against measurements. Levels in wide-gap oxides and nitrides are probably less sure, since they move with the share of exact exchange. The large cell moved about 95% of r²SCAN's levels and bindings by 0.09 eV or less, though it tends to move a layered host's further. Searching 61 defects again, with three times the random moves, found a lower state in HSE06 for 5 of them, by 0.2 to 0.5 eV, and at 7 of 183 stable charges.", "definitions": "The two parts are nearest neighbours of their kinds of site, and an interstitial lies beside its partner or on an atom beside it. A binding energy is the separate parts' energy less the pair's, so it's positive where they attract. At a fixed charge the parts share it in the cheapest way that their counted states allow, which may leave a hole (h⁺) or an electron (e⁻) to the crystal. At a given Fermi level each has its own stable charge, and electrons come and go at that level. A neutral defect is the lowest of its neutral state and its charged ones with their carriers given to the crystal, at the band's edge or self-trapped. Each charge has the lowest sites, shape and spin that were found for it, so a level may join states on unlike sites. Levels are thermodynamic. Stable charges, structures and unlabelled values are HSE06's. A level at or just beyond an edge is of a localised state, and may lie inside the real gap, above all where HSE06's is too narrow. Another functional's values are for the same charges, from its own valence band, and may lie outside its own gap. They're left out where no such state was obtained in it, or its lowest isn't counted. A state isn't counted if a carrier has over 30% of its weight spread on the far half of the atoms, so shallow, hydrogen-like levels are missing, and such a donor or acceptor shows as charged across the gap. Nor is one in which the host breaks down at an extreme charge, by joining its anions with more holes than the parts bring or by further atoms leaving their sites, though most that have a milder charge's shape do count, as do most pairs with v_O at +2. Such states weren't searched in full. A state's energy is its cell's less the perfect cell's, with its electrons exchanged at the valence band's top and no reservoir for its atoms. Its nearest atoms are in Å from its middle. An atom's moment is the spin in its share of the cell, which can be a neighbour's dangling bond's. A small v is a vacancy.", "notes_with_values_in_HSE06_unless_they_name_another_method": ["Some of these results are doubtful; see the notes after them."], "band_gap_eV": {"HSE06": 7.78, "PBE0": 8.55, "r2SCAN": 6.6}, "binding_energies": {"at_fixed_charge": [{"reaction": "As_Si(+1) + B_Si(0) → As_Si–B_Si(+1)", "binding_eV": {"HSE06": 0.25, "PBE0": 0.23, "r2SCAN": 0.42, "r2SCAN_in_the_large_cell": 0.42}}, {"reaction": "As_Si(+1) + B_Si(-1) → As_Si–B_Si(0)", "binding_eV": {"HSE06": 1.42, "PBE0": 1.42, "r2SCAN": 1.44, "r2SCAN_in_the_large_cell": 1.44}}, {"reaction": "As_Si(-1) + B_Si(-1) → As_Si–B_Si(-2)", "binding_eV": {"HSE06": -0.5, "PBE0": -0.5, "r2SCAN": -0.53, "r2SCAN_in_the_large_cell": -0.58}}], "by_fermi_level_in_HSE06": [{"fermi_level": "the valence band's top", "reaction": "As_Si(+1) + B_Si(+1) + e⁻ → As_Si–B_Si(+1)", "doubt": "Undecided, since in HSE06 it would move by -0.7 eV with the rearranged states that aren't counted.", "binding_eV": {"HSE06": -0.02}}, {"fermi_level": "mid-gap", "reaction": "As_Si(+1) + B_Si(-1) → As_Si–B_Si(0)", "binding_eV": {"HSE06": 1.42}}, {"fermi_level": "the conduction band's bottom", "reaction": "As_Si(-1) + B_Si(-1) → As_Si–B_Si(-2)", "binding_eV": {"HSE06": -0.5}}], "between_neutral_defects_in_HSE06": {"binding_eV": {"HSE06": 3.97}, "with_their_carriers_in_the_crystal": []}}, "stable_charges_in_HSE06": [1, 0, -2], "charge_transition_levels": [{"transition": "(+1/0)", "above_valence_band_eV": {"HSE06": 0.72, "PBE0": 1.11, "r2SCAN": 0.14, "r2SCAN_in_the_large_cell": 0.17}, "below_conduction_band_in_HSE06_eV": 7.06}, {"transition": "(0/-2)", "above_valence_band_eV": {"HSE06": 5.35, "PBE0": 5.74, "r2SCAN": 4.45, "r2SCAN_in_the_large_cell": 4.48}, "below_conduction_band_in_HSE06_eV": 2.44}], "levels_of_metastable_charges_between": [{"transition": "(0/-1)", "above_valence_band_eV": {"HSE06": 5.47, "r2SCAN": 4.47}, "below_conduction_band_in_HSE06_eV": 2.31}, {"transition": "(-1/-2)", "above_valence_band_eV": {"HSE06": 5.22, "r2SCAN": 4.43}, "below_conduction_band_in_HSE06_eV": 2.56}], "parts_alone": {"As_Si": {"stable_charges_in_HSE06": [1, -1], "charge_transition_levels": [{"transition": "(+1/-1)", "above_valence_band_eV": {"HSE06": 4.39, "PBE0": 4.78, "r2SCAN": 3.46, "r2SCAN_in_the_large_cell": 3.47}, "below_conduction_band_in_HSE06_eV": 3.39}], "levels_of_metastable_charges_between": [{"transition": "(+1/0)", "above_valence_band_eV": {"HSE06": 4.45, "PBE0": 4.84, "r2SCAN": 3.43, "r2SCAN_in_the_large_cell": 3.41}, "below_conduction_band_in_HSE06_eV": 3.34}, {"transition": "(0/-1)", "above_valence_band_eV": {"HSE06": 4.33, "PBE0": 4.72, "r2SCAN": 3.5, "r2SCAN_in_the_large_cell": 3.53}, "below_conduction_band_in_HSE06_eV": 3.45}]}, "B_Si": {"stable_charges_in_HSE06": [1, 0, -1], "charge_transition_levels": [{"transition": "(+1/0)", "above_valence_band_eV": {"HSE06": 0.26, "PBE0": 0.63, "r2SCAN": -0.12, "r2SCAN_in_the_large_cell": -0.11}, "below_conduction_band_in_HSE06_eV": 7.52}, {"transition": "(0/-1)", "above_valence_band_eV": {"HSE06": 1.89, "PBE0": 2.29, "r2SCAN": 1.17, "r2SCAN_in_the_large_cell": 1.18}, "below_conduction_band_in_HSE06_eV": 5.89}]}}, "states": [{"method": "HSE06", "charge": 2, "stable_for_fermi_levels_eV": null, "net_spin_μB": 2, "structure": "One B lies on a 4-fold site of Si, with 4 O at 1.41 to 1.51 Å. One As lies on a 4-fold site of Si, with 4 O at 1.66 to 1.68 Å. Those two atoms are 2.94 Å apart. Its largest moments, in μB, are 0.75 on O, 0.57 on O and 0.41 on O.", "energy_eV": {"HSE06": -3732.608}, "of_which_Kumagai_Oba_correction_eV": 1.383}, {"method": "HSE06", "charge": 1, "stable_for_fermi_levels_eV": [0.0, 0.72], "net_spin_μB": 1, "structure": "One As lies on a 4-fold site of Si, with 4 O at 1.66 to 1.68 Å. One B lies on a 4-fold site of Si, with 4 O at 1.39 to 1.51 Å. Those two atoms are 2.92 Å apart. Its largest moments, in μB, are 0.56 on O and 0.38 on O.", "energy_eV": {"HSE06": -3733.32}, "of_which_Kumagai_Oba_correction_eV": 0.361, "nearest_atoms": ["As 0.69 -0.93 0.88", "B -0.69 0.93 -0.88", "O -1.42 -0.10 -1.44", "O 0.09 1.75 -1.79", "O -1.55 2.03 -0.36", "O 0.19 0.52 0.27", "O 0.76 -2.11 -0.31", "O 2.21 -0.67 1.54", "O -0.28 -1.53 2.11"], "next_state_found": {"method": "HSE06", "higher_by_eV": {"HSE06": 0.09}, "net_spin_μB": 1, "structure": "One As lies on a 4-fold site of Si, with 4 O at 1.65 to 1.68 Å. One B lies on a 4-fold site of Si, with 4 O at 1.39 to 1.51 Å. Those two atoms are 3.00 Å apart. Its largest moments, in μB, are 0.46 on O and 0.45 on O."}}, {"method": "HSE06", "charge": 0, "stable_for_fermi_levels_eV": [0.72, 5.35], "net_spin_μB": 0, "structure": "One As lies on a 4-fold site of Si, with 4 O at 1.63 to 1.69 Å. One B lies on a 4-fold site of Si, with 4 O at 1.42 to 1.67 Å. Those two atoms are 3.06 Å apart.", "energy_eV": {"HSE06": -3732.598}, "of_which_Kumagai_Oba_correction_eV": 0, "nearest_atoms": ["As 0.73 -0.98 0.92", "B -0.73 0.98 -0.92", "O -1.53 1.96 -0.27", "O -1.47 -0.16 -1.35", "O 0.18 1.47 -1.90", "O 0.26 0.47 0.33", "O 2.26 -0.81 1.60", "O 0.79 -2.22 -0.23", "O -0.22 -1.61 2.17"]}, {"method": "HSE06", "charge": -1, "stable_for_fermi_levels_eV": null, "net_spin_μB": 1, "structure": "One As lies 0.42 Å from a 4-fold site of Si, with 4 O at 1.75 to 1.89 Å. One B lies on a 4-fold site of Si, with 4 O at 1.45 to 1.49 Å. Those two atoms are 2.90 Å apart. Its largest moments, in μB, are 0.37 on As, 0.27 on O and 0.22 on O.", "energy_eV": {"HSE06": -3727.126}, "of_which_Kumagai_Oba_correction_eV": 0.336}, {"method": "HSE06", "charge": -2, "stable_for_fermi_levels_eV": [5.35, 7.78], "net_spin_μB": 0, "structure": "One As lies 0.61 Å from a 4-fold site of Si, with 4 O at 1.78 to 2.09 Å. One B lies 0.53 Å from a 4-fold site of Si, with 4 O at 1.45 to 1.50 Å and 1 Si at 2.33 Å. One O lies between the sites, with 1 B at 1.48 Å, 1 Si at 1.84 Å, 1 As at 2.09 Å and 1 O at 2.19 Å. A 2-fold site of O is empty, 1.05 Å from the As, 2.07 Å from the B and 1.31 Å from the O.", "energy_eV": {"HSE06": -3721.903}, "of_which_Kumagai_Oba_correction_eV": 1.308, "nearest_atoms": ["As 0.92 -0.19 -1.13", "B -1.37 0.13 0.71", "O 0.07 0.46 0.67", "O -1.74 1.09 1.73", "O -1.62 -1.28 1.05", "O -2.02 0.38 -0.61", "O 0.68 1.41 -1.88", "O 2.58 0.27 -0.63", "Si -0.24 1.80 1.89", "O 1.57 -0.86 -2.87"], "next_state_found": {"method": "HSE06", "higher_by_eV": {"HSE06": 0.11}, "net_spin_μB": 0, "structure": "One O lies between the sites, with 1 Si at 1.59 Å and 1 As at 1.87 Å. One O lies between the sites, with 1 B at 1.44 Å and 1 Si at 1.58 Å. One As lies 0.41 Å from a 4-fold site of Si, with 4 O at 1.80 to 2.08 Å. One B lies 0.35 Å from a 4-fold site of Si, with 4 O at 1.44 to 1.47 Å. A 2-fold site of O is empty, 1.53 Å from the O, 1.08 Å from the O and 3.33 Å from the As. A 2-fold site of O is empty, 1.32 Å from the O, 3.49 Å from the O and 1.26 Å from the As. The two empty sites are 2.62 Å apart."}}, {"method": "HSE06", "charge": -3, "stable_for_fermi_levels_eV": null, "net_spin_μB": 1, "structure": "One As lies 0.73 Å from a 4-fold site of Si, with 3 O at 1.82 to 2.28 Å. One B lies 0.64 Å from a 4-fold site of Si, with 4 O at 1.45 to 1.49 Å and 1 Si at 2.29 Å. One O lies between the sites, with 1 B at 1.45 Å, 1 Si at 1.76 Å, 1 O at 2.18 Å and 1 As at 2.28 Å. A 2-fold site of O is empty, 1.09 Å from the As, 2.18 Å from the B and 1.40 Å from the O. Its largest moments, in μB, are 0.68 on As.", "energy_eV": {"HSE06": -3712.955}, "of_which_Kumagai_Oba_correction_eV": 2.999}], "search": {"charges_tried": [-4, -3, -2, -1, 0, 1, 2], "r2SCAN_relaxations_in_the_small_cell": 377, "r2SCAN_relaxations_in_the_main_cell": 53, "HSE06_relaxations": 27}, "host_crystal": {"lattice": "relaxed in r²SCAN", "primitive_cell_Å": ["4.9208 0.0000 0.0000", "-2.4604 4.2615 0.0000", "0.0000 0.0000 5.4165"], "atoms_Å": ["Si 2.3079 0.0000 3.6110", "Si -1.1539 1.9987 1.8055", "Si 1.3064 2.2628 0.0000", "O -1.0889 3.1153 2.9720", "O 0.3069 1.7608 1.1665", "O 0.7820 3.6469 4.7775", "O 3.2424 0.6146 2.4444", "O 1.3715 1.1462 4.2499", "O 2.7673 2.5007 0.6389"], "static_permittivity_in_r2SCAN_xx_yy_zz": [4.4, 4.4, 4.6], "supercells": {"small": {"atoms": 72, "nearest_image_Å": 10.1}, "main": {"atoms": 144, "nearest_image_Å": 13, "matrix": [[-2, 1, 0], [-2, -3, 0], [2, 1, 2]], "k_point": [0.23, -0.23, -0.25]}, "large": {"atoms": 288, "nearest_image_Å": 16.9}}}, "notes_on_the_results": {"notes_with_values_in_HSE06_unless_they_name_another_method": ["As_Si–B_Si(-2) has more of the host's atoms off their sites than at 0, so its further carriers may be held by the rearranged host as much as by the defect.", "B_Si(+2) has a state in which atoms of the host have joined or left their sites to take the further holes, which isn't counted. It would lie under the less positive charges for a Fermi level below 0.50 eV."]}, "run_times": ["search of many r²SCAN relaxations, four at a time, in the small cell, 10 runs (72 atoms): 672 to 1,165 s each on 16 vCPUs (AMD EPYC).", "r²SCAN relaxation, in the main cell, 54 runs: 29 to 227 s each on 8 vCPUs (AMD EPYC, Intel Xeon).", "HSE06 band edges, in the primitive cell (9 atoms): 14 s on 32 vCPUs (AMD EPYC).", "r²SCAN band edges, in the primitive cell, 2 runs (9 atoms): 5 to 16 s each on 32 vCPUs (AMD EPYC).", "HSE06 relaxation, in the main cell, 28 runs: 5 to 21 s each on one H100.", "r²SCAN relaxation, in the large cell: 27 s on 32 vCPUs (AMD EPYC).", "r²SCAN relaxation, in the large cell, 3 runs: 6 to 9 s each on one H100.", "PBE0 relaxation, in the main cell, 4 runs: 5 to 8 s each on one H100.", "PBE0 band edges, in the primitive cell (9 atoms): 12 s on 32 vCPUs (AMD EPYC)."]}